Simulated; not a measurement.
{"formula": "La3YMg", "space_group": "C2/m", "property": "plasma frequency and Fermi velocity", "method": {"name": "r²SCAN", "program": "The DFT code and BoltzTraP2 26.3.1", "known_error": "In our tests on 28 metals, its plasma frequencies missed the measured ones by 13% in the median and were mostly too high, most of all in the magnets Fe and FeSn, at 1.7 and 2.6 times the measured."}, "notes": ["BoltzTraP2 interpolated the bands from 1352 irreducible k-points. The sums over the Fermi surface are at 300 K, without spin–orbit coupling. The plasma frequency is Drude's, unscreened. All electrons are taken to have one mean free path λ, which isn't calculated. Correlations that make electrons heavier are left out.", "These are the figures of the magnetic order that is given, and can change much with that order.", "The remaining notes are on the crystal's structure and ground state.", "r²SCAN can give a metal moments that are too large, or that the real one lacks, and can choose the wrong order."], "values": {"plasma_frequency_eV": 2.1, "rms_fermi_velocity_1e5_m_per_s": 2.62, "resistivity_times_mean_free_path_1e-16_ohm_m2": 31.3, "lowest_plasma_frequency_eV": 1.73, "highest_plasma_frequency_eV": 2.58, "resistivity_times_mean_free_path_along_best_axis_1e-16_ohm_m2": 22.9, "resistivity_times_mean_free_path_along_worst_axis_1e-16_ohm_m2": 42.7, "spin_polarisation_of_current_percent": -5}, "structure": {"cell": {"a": 20.388, "b": 3.836, "c": 9.086, "beta": 104.11}, "sites": [["La", "4i", 0.0082, 0, 0.2852], ["La", "4i", 0.1861, 0, 0.3754], ["La", "4i", 0.4008, 0, 0.9711], ["Y", "4i", 0.211, 0, 0.8344], ["Mg", "4i", 0.3953, 0, 0.4113]], "relaxed_in": "r²SCAN", "starting_structure": "a calculated one from the Alexandria database"}, "ground_state": {"method": "r²SCAN", "program": "dft", "energy_above_hull_meV_per_atom": 28, "magnetic_order": "ferrimagnetic"}, "notes_on_the_results": {"notes": ["The plasma frequency is 2.58 eV along b, 1.89 at 10° from [10−1] and 1.73 at 31° from the normal to the ab plane, with a root mean square of 2.10.", "The resistivity times λ is 22.9 × 10⁻¹⁶ Ω m² along b, 35.0 at 20° from [10−1] and 42.7 at 23° from [101], with a harmonic mean of 31.3.", "The mean plasma frequency is 1.45 eV for the majority spin and 1.52 eV for the minority spin, which add in squares. In these sums the two spins have 0.41 and 0.44 states per eV and atom, with root-mean-square velocities of 2.59 and 2.64 × 10⁵ m/s. With one relaxation time, the current's spin polarisation is 5%, in favour of the minority spin."]}, "run_times": {"this_property": ["r²SCAN single point with band energies, 8 runs (10 atoms, 360 k-points, spin-polarised): from 63 s (bands at 64 k-points) to 2.2 min (bands at 676 k-points) on 16 vCPUs (AMD EPYC), summing to 13 min.", "BoltzTraP2, band interpolation and Boltzmann transport, 4 runs (10 atoms): from 4 s (16 bands, 64 irreducible k-points) to 13 s (17 bands, 1,352 irreducible k-points) on 4 vCPUs (AMD EPYC), summing to 27 s.", "Together these used 3.5 vCPU-hours."]}}